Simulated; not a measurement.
{"formula": "AuSn", "space_group": "P6_3/mmc", "property": "an error bar on a formation energy", "method": {"name": "BEEF-vdW's ensemble, starting from the crystal as relaxed in r²SCAN", "program": "VASP 6.6.1", "settings": {"compare": "elements"}, "run_in": "BEEF-vdW", "as_run": ["Energies in BEEF-vdW, by VASP. Each spread is one standard deviation over its ensemble of functionals, with the structures and densities held.", "The crystal was relaxed again in BEEF-vdW, and its volume grew by 8.2%."], "by_quantity": ["formation energy: BEEF-vdW, with its ensemble's spread"], "in_general": "The crystal, its elements and competing phases are relaxed in BEEF-vdW, a trained functional with an ensemble of variants (Wellendorff et al., 2012). Of our 124 nonmagnetic compounds, 65% had a measured enthalpy within one spread. BEEF-vdW's formation enthalpies were 0.18 eV per atom too shallow for insulators, 0.12 for carbides, nitrides and borides, and about right for intermetallics. The spread misses errors that all variants share, as in NiO. VASP gives the energies, their parts, forces and stresses, and ASE makes the ensemble's members from the parts. Our own scripts step the structures to their minima, take differences between phases, and work out the members' spread and shares."}, "notes": ["Energies in BEEF-vdW, by VASP. Each spread is one standard deviation over its ensemble of functionals, with the structures and densities held.", "It wasn't set against any competing phase."], "caution": "Some of these results are doubtful; see the notes after them.", "structure": {"cell": {"a": 4.355, "c": 5.602}, "sites": [["Au", "2a", 0, 0, 0], ["Sn", "2c", "1/3", "2/3", 0.25]], "relaxed_in": "r²SCAN", "starting_structure": "a measured one from the Crystallography Open Database"}, "values": {"formation_energy_in_BEEF-vdW_in_eV_per_atom": "-0.138 (relaxed again to a volume 8% larger than its ground state's)", "spread_of_the_formation_energy_over_BEEF-vdW's_ensemble_in_eV_per_atom": "0.069 (relaxed again to a volume 8% larger than its ground state's)"}, "notes_on_the_results": {"notes": ["The crystal was relaxed again in BEEF-vdW, and its volume grew by 8.2%.", "Formation energy: −0.138 eV per atom, with a spread of 0.069, from fcc Au (space group Fm-3m) and grey Sn (space group Fd-3m).", "In BEEF-vdW the crystal relaxed again to a volume 8% larger than its ground state's. So a difference from a value for the ground state's structure may be partly the structure's."], "on_the_method": {"uncertainty_of_the_calculation": {"formation energy": "0.07 eV per atom"}}}, "run_times": {"this_calculation": ["VASP, BEEF-vdW single point (4 atoms, 100 k-points, light settings): 13 s on 16 vCPUs (Intel Xeon).", "The learned potential PET-OMat, finite-difference Hessian to precondition DFT's relaxation, 2 runs (4 atoms): 8 to 9 s each on 4 vCPUs (Intel Xeon).", "VASP, BEEF-vdW relaxation, 2 runs (4 atoms, 4 steps): 2.0 min (294 k-points) and 3.1 min (1,440 k-points) on 16 vCPUs (Intel Xeon).", "VASP, BEEF-vdW single point with its error ensemble, 3 runs: from 13 s (1 atom, 18×18×18 k-mesh) to 80 s (4 atoms, 1,440 k-points) on 16 vCPUs (AMD EPYC), summing to 2.0 min.", "Together these used 2.0 vCPU-hours."]}}